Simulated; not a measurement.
{"material": "amorphous Ta₁O₂.₁₄N₀.₂₄ on SiGe₃", "family": "amorphous insulators on silicon, germanium and other cubic channels", "design": {"channel": "SiGe3", "host": "Ta", "guest": null, "share": 0.2, "nitrogen": 0.1}, "what": "one periodic stack of amorphous Ta₁O₂.₁₄N₀.₂₄ and SiGe₃(001), with two interfaces", "formula": "Ta36Ge64N10O91Si24", "method": "A stack is periodic, with two abrupt interfaces on SiGe₃(001), and has no native oxide, interlayer, hydrogen or fixed charge. The insulator has just enough extra anions to take the electrons of the faces' cut bonds. The channel is an unstrained, ordered cell of eight atoms, and not a random alloy. The insulator was melted and quenched between the faces by the learned potential PET-MAD, with every mass set to 25 u, under restraints that keep the channel whole, its back bonds free of anions, the anions apart and the film unpolarised. Then r²SCAN relaxed it for up to about eight steps at one k-point, with the channel's inner planes held, and lined up the two sides by the potentials at their atoms. The insulator's edges are medians over 6 cells of the glass alone, which PET-MAD quenched and r²SCAN relaxed. They are from PBE0 with 1/ε∞ of exact exchange, in one snapshot of PET-MAD's zero-point and 300 K vibrations. The channel's edges are HSE06's at r²SCAN's lattice, with the valence edge raised as spin–orbit coupling raises r²SCAN's. The code is our DFT code, but for the channel's lattice and spin–orbit shift and the glass's ε∞, which are VASP's.", "check_against_measurements": {"summary": "This method failed its check, against internal photoemission from one group on 12 channels and photoemission from seven groups on silicon. Between channels, a change in the insulator's conduction edge over the channel's valence edge was 0.68 eV off (root mean square), where 0.5 was allowed and predicting no change gives 0.70. A change of insulator was 0.69 eV off for electrons, against 0.64, and 0.87 for holes, against 0.92. Without silica, both were about twice as far off as predicting no change. Against internal photoemission, the conduction edges of insulators other than silica lay 0.5 eV too low on silicon, on average, and 0.5 eV too high on germanium. Barriers for holes were 0.7 eV too high on average, and Al₂O₃'s and HfO₂'s on silicon 0.9 to 2.3 eV too high. Nine of the alloy channels weren't compared, SiGe among them. The channel's gap, which the barrier for electrons subtracts, is unchecked, as are the density, the permittivity and the bonds.", "properties": {}}, "caveats": ["The potential feels no long-range field, and it sets where the ions near the interface end up, and so the interface's dipole. Melting eight pairs again in r²SCAN moved their mean barriers by up to 0.7 eV, and the standard errors leave that out.", "A stack has a gap if r²SCAN gives it over 0.3 eV at its one k-point. The others are averaged in, and the mean is unsound if they are the majority.", "By our own rule, a cell is partly crystallised if its cations' strongest Bragg peak is over half a perfect crystal's. Glassy ones have 0.15 to 0.4 of it, and some lie between.", "The hybrid's gaps of these glasses can miss those of real films by about 2 eV either way. Silica's is 9.9 eV against a measured 8.9 (Afanas'ev and Stesmans, 2000)."], "this_stack": {"electron_barrier_ev": 1.222, "hole_barrier_ev": 2.745, "r2scan_gap_at_one_k_point_ev": 0.47}, "mean_of_all_stacks": {"electron_barrier_ev": 0.939, "hole_barrier_ev": 3.028, "percent_with_a_gap": 100.0}, "partly_crystallised": false, "strongest_bragg_peak_of_the_cations": 0.206, "mean_atom_of_the_channel_faces": {"bonds_to_insulator_anions": 2.0, "bonds_to_insulator_cations": 0.0, "bonds_along_the_face": 0.0, "share_with_under_four_bonds": 0.062}, "largest_force_left_ev_angstrom": 0.139, "quench_ps": 13.8, "structure_from_learned_potential": {"lattice_angstrom": [[11.229, 0.0, 0.0], [0.0, 11.229, 0.0], [0.0, 0.0, 32.976]], "sites_fractional": [["Ge", 0.019, 0.0182, 0.4115], ["Ge", 0.2169, 0.2268, 0.4291], ["Ge", 0.991, 0.4939, 0.4218], ["Ge", 0.1641, 0.7145, 0.4366], ["Ge", 0.5074, 0.0008, 0.421], ["Ge", 0.7737, 0.2904, 0.4297], ["Ge", 0.5044, 0.5087, 0.4173], ["Ge", 0.7099, 0.7153, 0.4249], ["Ge", 0.3645, 0.1236, 0.3851], ["Ge", 0.3479, 0.6323, 0.3885], ["Ge", 0.8632, 0.1365, 0.3822], ["Ge", 0.8642, 0.6201, 0.3813], ["Si", 0.1238, 0.3723, 0.3825], ["Si", 0.1304, 0.8645, 0.3806], ["Si", 0.6324, 0.3783, 0.3805], ["Si", 0.6218, 0.8672, 0.381], ["Si", 0.2508, 0.9935, 0.3409], ["Si", 0.2476, 0.4982, 0.3422], ["Si", 0.7466, 0.9983, 0.3417], ["Si", 0.7477, 0.4979, 0.3383], ["Ge", 0.999, 0.2517, 0.3401], ["Ge", 0.9958, 0.7488, 0.3406], ["Ge", 0.5012, 0.2487, 0.3425], ["Ge", 0.4881, 0.7449, 0.3421], ["Ge", 0.1264, 0.1236, 0.298], ["Ge", 0.3736, 0.3764, 0.298], ["Ge", 0.1264, 0.6236, 0.298], ["Ge", 0.3736, 0.8764, 0.298], ["Ge", 0.6264, 0.1236, 0.298], ["Ge", 0.8736, 0.3764, 0.298], ["Ge", 0.6264, 0.6236, 0.298], ["Ge", 0.8736, 0.8764, 0.298], ["Ge", 0.0014, 0.9986, 0.2544], ["Ge", 0.2486, 0.2514, 0.2544], ["Ge", 0.0014, 0.4986, 0.2544], ["Ge", 0.2486, 0.7514, 0.2544], ["Ge", 0.5014, 0.9986, 0.2544], ["Ge", 0.7486, 0.2514, 0.2544], ["Ge", 0.5014, 0.4986, 0.2544], ["Ge", 0.7486, 0.7514, 0.2544], ["Ge", 0.3736, 0.1236, 0.2119], ["Ge", 0.3736, 0.6236, 0.2119], ["Ge", 0.8736, 0.1236, 0.2119], ["Ge", 0.8736, 0.6236, 0.2119], ["Si", 0.1264, 0.3764, 0.2119], ["Si", 0.1264, 0.8764, 0.2119], ["Si", 0.6264, 0.3764, 0.2119], ["Si", 0.6264, 0.8764, 0.2119], ["Si", 0.2486, 0.9986, 0.1703], ["Si", 0.2486, 0.4986, 0.1703], ["Si", 0.7486, 0.9986, 0.1703], ["Si", 0.7486, 0.4986, 0.1703], ["Ge", 0.0014, 0.2514, 0.1703], ["Ge", 0.0014, 0.7514, 0.1703], ["Ge", 0.5014, 0.2514, 0.1703], ["Ge", 0.5014, 0.7514, 0.1703], ["Ge", 0.1264, 0.1236, 0.1277], ["Ge", 0.3736, 0.3764, 0.1277], ["Ge", 0.1264, 0.6236, 0.1277], ["Ge", 0.3736, 0.8764, 0.1277], ["Ge", 0.6264, 0.1236, 0.1277], ["Ge", 0.8736, 0.3764, 0.1277], ["Ge", 0.6264, 0.6236, 0.1277], ["Ge", 0.8736, 0.8764, 0.1277], ["Ge", 0.999, 0.0022, 0.0822], ["Ge", 0.2406, 0.2637, 0.0841], ["Ge", 0.0005, 0.4964, 0.0809], ["Ge", 0.2455, 0.7574, 0.0834], ["Ge", 0.4976, 0.0017, 0.084], ["Ge", 0.7575, 0.2518, 0.0812], ["Ge", 0.5046, 0.4977, 0.0847], ["Ge", 0.7468, 0.758, 0.0835], ["Ge", 0.3698, 0.1387, 0.0458], ["Ge", 0.373, 0.6217, 0.0459], ["Ge", 0.8651, 0.1087, 0.0353], ["Ge", 0.8694, 0.6291, 0.0411], ["Si", 0.1279, 0.3779, 0.0339], ["Si", 0.1315, 0.8901, 0.0382], ["Si", 0.642, 0.3945, 0.0409], ["Si", 0.6231, 0.8834, 0.0402], ["Si", 0.2507, 0.0336, 0.999], ["Si", 0.2393, 0.5373, 0.9981], ["Si", 0.684, 0.0251, 0.9874], ["Si", 0.7242, 0.5471, 0.9944], ["Ge", 0.0317, 0.2061, 0.9943], ["Ge", 0.0159, 0.738, 1.0], ["Ge", 0.5124, 0.2594, 0.0075], ["Ge", 0.5009, 0.7384, 0.0014], ["O", 0.2456, 0.3246, 0.9244], ["Ta", 0.027, 0.4271, 0.6445], ["N", 0.9303, 0.1002, 0.6075], ["O", 0.4994, 0.7082, 0.5578], ["O", 0.2399, 0.741, 0.6357], ["O", 0.7053, 0.2411, 0.4744], ["Ta", 0.0531, 0.1289, 0.645], ["Ta", 0.5054, 0.08, 0.7478], ["O", 0.2158, 0.6321, 0.7199], ["O", 0.5135, 0.8179, 0.8829], ["O", 0.1489, 0.5274, 0.6304], ["O", 0.2581, 0.8312, 0.8162], ["O", 0.9924, 0.6666, 0.5689], ["O", 0.3601, 0.9163, 0.6692], ["Ta", 0.5971, 0.6754, 0.8761], ["O", 0.6701, 0.1756, 0.7439], ["Ta", 0.1134, 0.7468, 0.5361], ["O", 0.1887, 0.8796, 0.9378], ["O", 0.5974, 0.9332, 0.9593], ["O", 0.873, 0.2595, 0.7498], ["O", 0.5442, 0.5246, 0.8971], ["Ta", 0.7765, 0.1849, 0.7918], ["Ta", 0.6447, 0.1287, 0.5143], ["O", 0.606, 0.668, 0.8197], ["N", 0.3552, 0.0493, 0.8858], ["O", 0.1964, 0.8757, 0.7392], ["O", 0.7526, 0.3687, 0.807], ["O", 0.9708, 0.4903, 0.7837], ["O", 0.443, 0.7449, 0.7488], ["O", 0.1254, 0.6707, 0.7917], ["O", 0.9181, 0.2452, 0.6721], ["O", 0.2156, 0.7072, 0.8841], ["O", 0.0255, 0.489, 0.9219], ["N", 0.1532, 0.659, 0.9843], ["Ta", 0.7378, 0.1273, 0.9002], ["O", 0.5127, 0.0525, 0.8053], ["Ta", 0.7947, 0.6008, 0.6959], ["O", 0.3067, 0.4121, 0.5442], ["O", 0.1073, 0.9437, 0.8712], ["O", 0.4557, 0.2304, 0.7208], ["Ta", 0.0637, 0.5615, 0.7397], ["O", 0.7031, 0.2052, 0.6534], ["Ta", 0.2993, 0.5936, 0.6573], ["O", 0.8883, 0.3906, 0.4459], ["O", 0.8982, 0.3643, 0.6048], ["O", 0.3828, 0.2557, 0.8173], ["O", 0.498, 0.4892, 0.5194], ["O", 0.7515, 0.4314, 0.6951], ["Ta", 0.3289, 0.3384, 0.7257], ["O", 0.2146, 0.2149, 0.7224], ["O", 0.3537, 0.0123, 0.9633], ["O", 0.6026, 0.6116, 0.4419], ["O", 0.3905, 0.5418, 0.6116], ["N", 0.4143, 0.7811, 0.9542], ["Ta", 0.5272, 0.6038, 0.7702], ["O", 0.9846, 0.672, 0.866], ["O", 0.7982, 0.0412, 0.5045], ["Ta", 0.1978, 0.0366, 0.9124], ["Ta", 0.104, 0.7698, 0.8415], ["Ta", 0.9016, 0.6039, 0.9138], ["O", 0.5796, 0.8622, 0.6358], ["O", 0.4075, 0.9108, 0.5874], ["Ta", 0.4962, 0.8385, 0.6844], ["O", 0.5702, 0.0426, 0.4657], ["O", 0.6036, 0.9764, 0.5445], ["Ta", 0.8527, 0.8942, 0.4906], ["Ta", 0.2714, 0.751, 0.7673], ["O", 0.6068, 0.1472, 0.9873], ["Ta", 0.6539, 0.368, 0.8585], ["Ta", 0.174, 0.0528, 0.7407], ["O", 0.5829, 0.0546, 0.8947], ["O", 0.867, 0.0557, 0.8753], ["O", 0.9519, 0.8289, 0.6317], ["Ta", 0.4024, 0.3462, 0.5035], ["O", 0.4382, 0.6734, 0.6767], ["Ta", 0.5789, 0.844, 0.5779], ["O", 0.4627, 0.3348, 0.9629], ["Ta", 0.2708, 0.898, 0.6165], ["Ta", 0.9196, 0.4021, 0.8267], ["Ta", 0.9947, 0.042, 0.8349], ["O", 0.6143, 0.6355, 0.9825], ["Ta", 0.2557, 0.7207, 0.939], ["O", 0.3419, 0.0424, 0.7485], ["N", 0.0449, 0.4437, 0.7021], ["O", 0.7182, 0.2001, 0.5612], ["O", 0.2732, 0.2613, 0.4771], ["O", 0.1724, 0.8619, 0.5689], ["N", 0.6589, 0.1984, 0.8404], ["O", 0.7793, 0.0538, 0.9501], ["O", 0.1149, 0.281, 0.6341], ["N", 0.0658, 0.5999, 0.4537], ["O", 0.3168, 0.4586, 0.8667], ["O", 0.9315, 0.9192, 0.4427], ["Ta", 0.7779, 0.2693, 0.7017], ["O", 0.314, 0.4306, 0.6804], ["O", 0.1759, 0.7941, 0.4829], ["O", 0.946, 0.7258, 0.9495], ["O", 0.7445, 0.7758, 0.4738], ["O", 0.9024, 0.5652, 0.6458], ["O", 0.0985, 0.1585, 0.8832], ["O", 0.4386, 0.4013, 0.4493], ["O", 0.7403, 0.7816, 0.5785], ["O", 0.9723, 0.8488, 0.5239], ["O", 0.1024, 0.0853, 0.7906], ["O", 0.4586, 0.4632, 0.7486], ["O", 0.0657, 0.3873, 0.8546], ["O", 0.5013, 0.3002, 0.8826], ["O", 0.9933, 0.879, 0.8166], ["Ta", 0.0886, 0.3291, 0.9084], ["O", 0.7479, 0.6925, 0.8944], ["Ta", 0.3923, 0.5665, 0.5555], ["O", 0.7404, 0.706, 0.6592], ["N", 0.5668, 0.9494, 0.7206], ["O", 0.5385, 0.4501, 0.8197], ["O", 0.1874, 0.0419, 0.6253], ["O", 0.1115, 0.1126, 0.4413], ["O", 0.8504, 0.0396, 0.7971], ["Ta", 0.3957, 0.4229, 0.9205], ["Ta", 0.3639, 0.434, 0.8143], ["Ta", 0.466, 0.9354, 0.9246], ["O", 0.6643, 0.6206, 0.736], ["O", 0.0611, 0.0503, 0.698], ["O", 0.7354, 0.2922, 0.9071], ["O", 0.9324, 0.6583, 0.7233], ["O", 0.2512, 0.6432, 0.5402], ["O", 0.8185, 0.4749, 0.8674], ["N", 0.3197, 0.5425, 0.952], ["N", 0.1486, 0.1089, 0.9694], ["Ta", 0.4701, 0.1472, 0.8516], ["O", 0.4984, 0.2206, 0.5214], ["O", 0.798, 0.5211, 0.9533], ["O", 0.9803, 0.2699, 0.9472], ["Ta", 0.8153, 0.22, 0.6082], ["Ta", 0.8752, 0.7128, 0.6098], ["O", 0.2439, 0.4111, 0.7724], ["O", 0.924, 0.2297, 0.8263], ["O", 0.3661, 0.6069, 0.8009]]}, "structure_after_r2scan": {"lattice_angstrom": [[11.229, 0.0, 0.0], [0.0, 11.229, 0.0], [0.0, 0.0, 32.976]], "sites_fractional": [["Ge", 0.0218, 0.02, 0.4113], ["Ge", 0.219, 0.2257, 0.4278], ["Ge", 0.9972, 0.5026, 0.4267], ["Ge", 0.178, 0.7179, 0.4329], ["Ge", 0.5164, 0.0062, 0.4187], ["Ge", 0.7822, 0.2947, 0.431], ["Ge", 0.5084, 0.5073, 0.4186], ["Ge", 0.7103, 0.7156, 0.4244], ["Ge", 0.3658, 0.1254, 0.3842], ["Ge", 0.3512, 0.6255, 0.3887], ["Ge", 0.8647, 0.1374, 0.3837], ["Ge", 0.8679, 0.6196, 0.3833], ["Si", 0.1235, 0.3773, 0.3849], ["Si", 0.1293, 0.8674, 0.3794], ["Si", 0.6374, 0.3809, 0.382], ["Si", 0.6246, 0.866, 0.3801], ["Si", 0.2525, 0.994, 0.34], ["Si", 0.2472, 0.4968, 0.342], ["Si", 0.7486, 0.0007, 0.3412], ["Si", 0.751, 0.4999, 0.3387], ["Ge", 0.0004, 0.2543, 0.3409], ["Ge", 0.995, 0.7486, 0.3403], ["Ge", 0.5058, 0.2509, 0.3425], ["Ge", 0.4876, 0.7441, 0.3419], ["Ge", 0.1264, 0.1236, 0.298], ["Ge", 0.3736, 0.3764, 0.298], ["Ge", 0.1264, 0.6236, 0.298], ["Ge", 0.3736, 0.8764, 0.298], ["Ge", 0.6264, 0.1236, 0.298], ["Ge", 0.8736, 0.3764, 0.298], ["Ge", 0.6264, 0.6236, 0.298], ["Ge", 0.8736, 0.8764, 0.298], ["Ge", 0.0014, 0.9986, 0.2544], ["Ge", 0.2486, 0.2514, 0.2544], ["Ge", 0.0014, 0.4986, 0.2544], ["Ge", 0.2486, 0.7514, 0.2544], ["Ge", 0.5014, 0.9986, 0.2544], ["Ge", 0.7486, 0.2514, 0.2544], ["Ge", 0.5014, 0.4986, 0.2544], ["Ge", 0.7486, 0.7514, 0.2544], ["Ge", 0.3736, 0.1236, 0.2119], ["Ge", 0.3736, 0.6236, 0.2119], ["Ge", 0.8736, 0.1236, 0.2119], ["Ge", 0.8736, 0.6236, 0.2119], ["Si", 0.1264, 0.3764, 0.2119], ["Si", 0.1264, 0.8764, 0.2119], ["Si", 0.6264, 0.3764, 0.2119], ["Si", 0.6264, 0.8764, 0.2119], ["Si", 0.2486, 0.9986, 0.1703], ["Si", 0.2486, 0.4986, 0.1703], ["Si", 0.7486, 0.9986, 0.1703], ["Si", 0.7486, 0.4986, 0.1703], ["Ge", 0.0014, 0.2514, 0.1703], ["Ge", 0.0014, 0.7514, 0.1703], ["Ge", 0.5014, 0.2514, 0.1703], ["Ge", 0.5014, 0.7514, 0.1703], ["Ge", 0.1264, 0.1236, 0.1277], ["Ge", 0.3736, 0.3764, 0.1277], ["Ge", 0.1264, 0.6236, 0.1277], ["Ge", 0.3736, 0.8764, 0.1277], ["Ge", 0.6264, 0.1236, 0.1277], ["Ge", 0.8736, 0.3764, 0.1277], ["Ge", 0.6264, 0.6236, 0.1277], ["Ge", 0.8736, 0.8764, 0.1277], ["Ge", 0.0009, 0.9989, 0.0827], ["Ge", 0.2446, 0.2578, 0.0839], ["Ge", 0.0023, 0.492, 0.0815], ["Ge", 0.2476, 0.7525, 0.0841], ["Ge", 0.5005, 0.9975, 0.0844], ["Ge", 0.7582, 0.2499, 0.0819], ["Ge", 0.5065, 0.4956, 0.0863], ["Ge", 0.7491, 0.7539, 0.0843], ["Ge", 0.3716, 0.1293, 0.0445], ["Ge", 0.3711, 0.612, 0.0468], ["Ge", 0.8632, 0.1035, 0.0367], ["Ge", 0.8692, 0.6223, 0.042], ["Si", 0.1248, 0.367, 0.0341], ["Si", 0.1308, 0.8814, 0.039], ["Si", 0.6399, 0.3913, 0.0423], ["Si", 0.623, 0.8742, 0.0409], ["Si", 0.2435, 0.0236, 0.0002], ["Si", 0.2371, 0.5236, 0.0001], ["Si", 0.6874, 0.0223, 0.9927], ["Si", 0.7249, 0.5377, 0.9964], ["Ge", 0.0248, 0.195, 0.995], ["Ge", 0.017, 0.7275, 0.0013], ["Ge", 0.5164, 0.253, 0.0089], ["Ge", 0.5008, 0.7275, 0.0037], ["O", 0.2416, 0.3071, 0.93], ["Ta", 0.026, 0.3914, 0.6453], ["N", 0.936, 0.0798, 0.6091], ["O", 0.5056, 0.6849, 0.5591], ["O", 0.2359, 0.7188, 0.6341], ["O", 0.7197, 0.2369, 0.4763], ["Ta", 0.0618, 0.0991, 0.6462], ["Ta", 0.5092, 0.0519, 0.747], ["O", 0.1996, 0.609, 0.7202], ["O", 0.5256, 0.8008, 0.8893], ["O", 0.1368, 0.5039, 0.6318], ["O", 0.265, 0.799, 0.8157], ["O", 0.0096, 0.6301, 0.5597], ["O", 0.3787, 0.8817, 0.6608], ["Ta", 0.596, 0.655, 0.8791], ["O", 0.6753, 0.1486, 0.7435], ["Ta", 0.1279, 0.7199, 0.5257], ["O", 0.1794, 0.8602, 0.9399], ["O", 0.5708, 0.9556, 0.9677], ["O", 0.876, 0.2372, 0.7485], ["O", 0.5263, 0.5158, 0.9014], ["Ta", 0.7834, 0.1575, 0.7909], ["Ta", 0.6587, 0.1186, 0.5133], ["O", 0.5958, 0.6485, 0.823], ["N", 0.3603, 0.0276, 0.8865], ["O", 0.2063, 0.8479, 0.7388], ["O", 0.7583, 0.339, 0.8067], ["O", 0.9722, 0.4737, 0.7836], ["O", 0.4478, 0.7029, 0.7531], ["O", 0.1209, 0.6505, 0.7918], ["O", 0.9203, 0.2281, 0.6713], ["O", 0.2207, 0.6904, 0.8858], ["O", 0.0284, 0.4705, 0.924], ["N", 0.1528, 0.646, 0.9868], ["Ta", 0.7453, 0.0964, 0.9013], ["O", 0.5272, 0.0223, 0.8043], ["Ta", 0.7778, 0.5826, 0.6944], ["O", 0.3177, 0.3875, 0.5452], ["O", 0.1182, 0.9239, 0.8708], ["O", 0.4598, 0.1983, 0.7181], ["Ta", 0.0381, 0.561, 0.7385], ["O", 0.7087, 0.1767, 0.6537], ["Ta", 0.2925, 0.5736, 0.6571], ["O", 0.8945, 0.3946, 0.4492], ["O", 0.8985, 0.3535, 0.6067], ["O", 0.3967, 0.2202, 0.8161], ["O", 0.5091, 0.4682, 0.5218], ["O", 0.7426, 0.4087, 0.6925], ["Ta", 0.3336, 0.3078, 0.7256], ["O", 0.2197, 0.1812, 0.7195], ["O", 0.3355, 0.0026, 0.9611], ["O", 0.6009, 0.6162, 0.4431], ["O", 0.3843, 0.5222, 0.6122], ["N", 0.4108, 0.772, 0.9574], ["Ta", 0.5332, 0.5668, 0.7748], ["O", 0.99, 0.6508, 0.8677], ["O", 0.8128, 0.0327, 0.5059], ["Ta", 0.199, 0.0184, 0.9141], ["Ta", 0.1095, 0.7464, 0.842], ["Ta", 0.9041, 0.5848, 0.9153], ["O", 0.5963, 0.8549, 0.6293], ["O", 0.4143, 0.8901, 0.5815], ["Ta", 0.5208, 0.8064, 0.6784], ["O", 0.587, 0.0411, 0.4627], ["O", 0.613, 0.9624, 0.5401], ["Ta", 0.8655, 0.8852, 0.4908], ["Ta", 0.276, 0.7168, 0.7671], ["O", 0.634, 0.1569, 0.9938], ["Ta", 0.6622, 0.3328, 0.8586], ["Ta", 0.1798, 0.0224, 0.7407], ["O", 0.5899, 0.0261, 0.895], ["O", 0.8779, 0.0283, 0.8769], ["O", 0.9613, 0.8076, 0.6211], ["Ta", 0.4118, 0.328, 0.5033], ["O", 0.4242, 0.6554, 0.6784], ["Ta", 0.5836, 0.829, 0.5731], ["O", 0.4673, 0.3162, 0.9619], ["Ta", 0.2786, 0.8716, 0.6122], ["Ta", 0.9249, 0.378, 0.826], ["Ta", 0.0027, 0.0193, 0.8354], ["O", 0.6176, 0.6288, 0.9838], ["Ta", 0.2545, 0.7071, 0.9412], ["O", 0.3461, 0.0177, 0.7514], ["N", 0.0068, 0.4457, 0.7004], ["O", 0.726, 0.1838, 0.5631], ["O", 0.2813, 0.2517, 0.4757], ["O", 0.1867, 0.8227, 0.5639], ["N", 0.6705, 0.166, 0.8406], ["O", 0.7753, 0.0244, 0.952], ["O", 0.1261, 0.2564, 0.6405], ["N", 0.0755, 0.613, 0.4585], ["O", 0.3173, 0.4178, 0.8677], ["O", 0.947, 0.9159, 0.4443], ["Ta", 0.7773, 0.2494, 0.7018], ["O", 0.3089, 0.4116, 0.6835], ["O", 0.2021, 0.797, 0.4789], ["O", 0.9476, 0.7072, 0.9502], ["O", 0.7513, 0.7757, 0.4727], ["O", 0.856, 0.5832, 0.641], ["O", 0.1038, 0.139, 0.8849], ["O", 0.4496, 0.3958, 0.4509], ["O", 0.7475, 0.7601, 0.572], ["O", 0.9811, 0.8252, 0.5235], ["O", 0.1108, 0.0581, 0.7907], ["O", 0.4584, 0.4206, 0.7535], ["O", 0.0662, 0.3655, 0.856], ["O", 0.5112, 0.2703, 0.882], ["O", 0.9976, 0.8554, 0.8183], ["Ta", 0.0883, 0.3107, 0.9106], ["O", 0.7514, 0.6622, 0.8947], ["Ta", 0.3987, 0.5451, 0.5554], ["O", 0.6676, 0.692, 0.6802], ["N", 0.5617, 0.9212, 0.7178], ["O", 0.5438, 0.4259, 0.823], ["O", 0.1891, 0.0125, 0.6232], ["O", 0.1123, 0.1147, 0.4413], ["O", 0.8589, 0.0141, 0.7972], ["Ta", 0.3921, 0.4077, 0.9223], ["Ta", 0.365, 0.3992, 0.8144], ["Ta", 0.4649, 0.924, 0.9268], ["O", 0.6727, 0.5652, 0.7457], ["O", 0.0617, 0.0188, 0.6978], ["O", 0.739, 0.2613, 0.9077], ["O", 0.905, 0.657, 0.724], ["O", 0.2656, 0.6161, 0.5318], ["O", 0.8245, 0.4444, 0.8677], ["N", 0.3172, 0.5259, 0.9544], ["N", 0.1379, 0.093, 0.971], ["Ta", 0.4809, 0.117, 0.8508], ["O", 0.5083, 0.2019, 0.5211], ["O", 0.7996, 0.5044, 0.9559], ["O", 0.9727, 0.2504, 0.9463], ["Ta", 0.8211, 0.2002, 0.6099], ["Ta", 0.8918, 0.6928, 0.5957], ["O", 0.2481, 0.3585, 0.7743], ["O", 0.9319, 0.2039, 0.8251], ["O", 0.3533, 0.5667, 0.8018]]}, "definitions": "The barrier for holes is the channel's valence edge less the insulator's, and that for electrons is the insulator's conduction edge less the channel's. By our own rule, the glass's valence edge passes over one filled level for every 20 anions, which in oxides usually puts it 0.2 to 0.7 eV under the highest, and with nitrogen can put it further. Its conduction edge passes over up to as many empty levels that are spread over fewer than ten atoms.", "run_times": ["r²SCAN and HSE06 on the channel's crystal in our DFT code (8 atoms): 227 s on 16 vCPUs (AMD EPYC).", "melt, quench and vibrations of the glass with PET-MAD, 6 runs (98 atoms): 808 to 2,066 s each on 4 vCPUs (AMD EPYC, Intel Xeon).", "r²SCAN relaxation of the glass in our DFT code, 6 runs (98 atoms): 106 to 384 s each on 16 vCPUs (AMD EPYC).", "levels of the glass in our DFT code, once with HSE06 and twice with dielectric-dependent PBE0, 6 runs (98 atoms): 179 to 394 s each on 16 vCPUs (AMD EPYC).", "melt and quench of the insulator on the channel with PET-MAD, 10 runs (225 atoms): 708 to 1,067 s each on 16 vCPUs (AMD EPYC, Intel Xeon).", "r²SCAN relaxation of the stack in our DFT code, 10 runs (225 atoms): 377 to 1,140 s each on 16 vCPUs (Intel Xeon)."]}